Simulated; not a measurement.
{"formula": "CrTh2N3", "space_group": "Immm", "property": "magnetocrystalline anisotropy and orbital moments", "method": {"name": "r²SCAN with spin–orbit coupling, in the projected form, by second variation, summed by tetrahedra", "program": "dft", "known_error": "On 20 ferromagnetic metals in our tests, given their measured structures and orders, it had the measured easy direction for 16 and the anisotropy constant within a factor of two for 10, but another order can reverse its sign. r²SCAN has no unique form for spins that can tilt. On 60 random magnets with small cells, in the DFT code but with smearing, older PAW data and coarser k-meshes, the spin–orbit part in its multicollinear form, which we trust less, differed from the projected form's by a median of 21%, and had the other sign for 6. In the projected form, second variation came within 10% of self-consistent runs for 56 of the 58 of those that had both."}, "notes": ["With so heavy an element, second variation can be a third off a self-consistent result.", "The anisotropy is for 0 K, and includes the dipolar energy. We haven't tested the orbital moments against measurements.", "An element's sites are numbered as they come in the structure.", "The remaining notes are on the crystal's structure and ground state.", "r²SCAN can give a metal moments that are too large, or that the real one lacks, and can choose the wrong order."], "values": {"anisotropy_constant_MJ_per_m3": 1.29, "anisotropy_energy_meV_per_magnetic_atom": 0.71, "easy_axis": "[−0.02 1 0]", "hard_axis": "[1 0.02 0]", "direction_is_clear_of_the_k_point_error": true, "orbital_moments_μB": {"spins along [−0.02 1 0]": {"Cr": -0.037}, "spins along c": {"Cr": -0.023}}}, "structure": {"cell": {"a": 3.53, "b": 3.886, "c": 12.808}, "sites": [["Cr", "2a", 0, 0, 0], ["Th", "4i", 0, 0, 0.3563], ["N", "2d", 0.5, 0, 0.5], ["N", "4i", 0, 0, 0.1666]], "relaxed_in": "r²SCAN", "starting_structure": "a calculated one from the Materials Project"}, "ground_state": {"method": "r²SCAN", "program": "dft", "energy_above_hull_meV_per_atom": 0, "magnetic_order": "antiferromagnetic"}, "notes_on_the_results": {"notes": ["In the calculated order, spins are opposed in all of the Cr–Cr pairs at 3.53 Å and in all at 3.89 Å. The real crystal's pattern can be another.", "Spin–orbit coupling is added to the collinear state by second variation. In r²SCAN the spin moments within atomic spheres are Cr ±2.21, N2 ±0.03 μB.", "The easiest direction is [−0.02 1 0]. Spins along c cost 0.71 meV per magnetic atom more, and along [1 0.02 0], the hardest, 0.76. The barrier between the first two is K = 1.29 MJ/m³. The order has less symmetry than the crystal, and this is for the domain whose spins are reversed by the shortest step along [1 −1 1] and kept by that along [111].", "In meV per magnetic atom, the energy along c less that along [−0.02 1 0] is made of +0.72 from spin–orbit coupling in second variation with smearing, +0.00 from removing the smearing and −0.01 from the dipolar fields between the atoms (without a sample's shape). Half the change in each element's spin–orbit energy is Cr +0.19, Th +0.52, N +0.00. That splits what two elements cause together equally between them, and would add up to the first part if second order were exact.", "Orbital moments are means over a site's atoms, projected on orthogonalised (Löwdin) atomic orbitals, in second variation, and positive where parallel to the atom's spin.", "The dipolar part is summed over the spin density of the run without spin–orbit coupling. It leaves out each atom's field on itself, taking an atom to be all the points that lie nearest to it. With touching spheres as the atoms, it would be −0.02 meV per magnetic atom, in place of −0.01.", "In its projected form, r²SCAN sees the spin density only along the direction that is being tested, so a tilt of the spins away from that direction has no exchange field.", "The finest k-mesh has 1,920 points. The directions' energies are summed on it by tetrahedra, which have no smearing but converge more slowly with the k-mesh. The density, the spin and orbital moments and the elements' shares have a Gaussian smearing of 0.1 eV. The PAW data and the cutoff, of 561 eV, are the defaults of the DFT code."]}, "run_times": {"this_property": ["r²SCAN single point (12 atoms, 240 k-points, spin-polarised): 26 s on 4 vCPUs (Intel Xeon).", "NumPy and SciPy, dipolar sum over the spin density: 5 s on 4 vCPUs (Intel Xeon).", "r²SCAN single point with force-theorem magnetic anisotropy, continued from the converged state (12 atoms, 240 k-points, 1,920-point k-mesh for the non-self-consistent bands, spin-polarised): 7.8 min on 4 vCPUs (Intel Xeon).", "Together these used 33 vCPU-minutes."]}}